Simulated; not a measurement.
{"formula": "K2PdC2", "space_group": "P-3m1", "property": "Seebeck coefficient against doping and temperature", "of": {"carriers": "electrons"}, "method": {"name": "Boltzmann equation at a constant relaxation time, on HSE06's bands with spin–orbit coupling, as our own script fitted them to its levels and r²SCAN's", "program": "The DFT code and BoltzTraP2 26.3.1", "known_error": "In our only tests with gaps over 1 eV in r²SCAN, on three oxides and TiCoSb, whose gaps reach 2.2 eV, it fell short of all 14 measured coefficients, typically by a third."}, "notes": ["BoltzTraP2 interpolated the bands from 476 k-points that symmetry leaves distinct, and misses further points near the edges by about 3 meV.", "Each mass is that of one parabolic band with as many electrons and the same conductivity or Seebeck coefficient.", "The values without an axis are for grains of all orientations side by side.", "While one sign of carrier conducts, the coefficient depends on how the relaxation time changes with energy, and not on its length. The second set of values has scattering in proportion to the density of states, which in doped crystals missed measurements by more, nearly always falling short, and sometimes had the wrong sign.", "The highest power factor is sought among the dopings of 10¹⁷ to 10²¹ per cm³ that give the coefficient the carriers' own sign, and leave the Fermi level within 0.5 eV of the gap.", "Doping only moves the Fermi level in the static crystal's bands, which is crude at 10²¹ per cm³. Phonon drag and polarons are left out, and whether the crystal can be so doped or so heated isn't calculated.", "The remaining notes are on the crystal's structure and ground state.", "In an intermetallic compound, boride, carbide or silicide of a transition metal, the gap in r²SCAN can be too wide as well as too narrow."], "values": {"net_doping_per_cm3": [1e+18, 1e+19, 1e+20, 1e+21], "seebeck_coefficient_microvolt_per_K": {"300 K": [-493, -297, -124, -33], "600 K": [-586, -388, -200, -63], "900 K": [-640, -442, -249, -88]}, "seebeck_coefficient_with_scattering_by_density_of_states_microvolt_per_K": {"300 K": [-441, -248, -86, -7], "600 K": [-531, -334, -150, -29], "900 K": [-583, -386, -195, -52]}, "seebeck_coefficient_by_axis_microvolt_per_K": {"a": {"300 K": [-493, -298, -124, -27], "600 K": [-584, -386, -197, -53], "900 K": [-634, -436, -243, -76]}, "c": {"300 K": [-492, -297, -124, -37], "600 K": [-587, -390, -202, -69], "900 K": [-644, -446, -254, -95]}}, "conductivity_over_relaxation_time_1e18_per_ohm_m_s": {"300 K": [0.066, 0.65, 6.3, 50], "600 K": [0.061, 0.61, 6.0, 49], "900 K": [0.057, 0.57, 5.6, 47]}, "conductivity_over_relaxation_time_by_axis_1e18_per_ohm_m_s": {"a": {"300 K": [0.041, 0.41, 4.0, 30], "600 K": [0.039, 0.39, 3.7, 28], "900 K": [0.035, 0.35, 3.4, 26]}, "c": {"300 K": [0.11, 1.1, 11, 91], "600 K": [0.11, 1.1, 10, 89], "900 K": [0.1, 1.0, 9.9, 87]}}, "fermi_level_above_the_conduction_band_bottom_eV": {"300 K": [-0.08, -0.02, 0.07, 0.31], "600 K": [-0.22, -0.1, 0.04, 0.3], "900 K": [-0.39, -0.21, -0.01, 0.29]}, "conductivity_mass_in_electron_masses": {"300 K": [0.43, 0.43, 0.45, 0.56], "600 K": [0.46, 0.46, 0.47, 0.58], "900 K": [0.49, 0.49, 0.5, 0.61]}, "seebeck_mass_in_electron_masses": {"300 K": [0.99, 1.0, 1.0, 1.1], "600 K": [1.0, 1.0, 1.0, 1.1], "900 K": [1.0, 1.0, 1.0, 1.0]}, "highest_power_factor_over_relaxation_time_1e10_W_per_m_K2_s": {"300 K": 9.7, "600 K": 26, "900 K": 44}, "doping_at_that_power_factor_per_cm3": {"300 K": 9e+19, "600 K": 2e+20, "900 K": 4e+20}, "seebeck_coefficient_at_that_power_factor_microvolt_per_K": {"300 K": -134, "600 K": -138, "900 K": -151}, "gap_of_these_bands_eV": 2.19}, "structure": {"cell": {"a": 5.113, "c": 5.26}, "sites": [["K", "2d", "1/3", "2/3", 0.2826], ["Pd", "1a", 0, 0, 0], ["C", "2c", 0, 0, 0.38]], "relaxed_in": "r²SCAN", "starting_structure": "a calculated one from the Materials Project"}, "ground_state": {"method": "r²SCAN", "program": "dft", "energy_above_hull_meV_per_atom": 0, "magnetic_order": "none"}, "notes_on_the_results": {"notes": ["The bands are r²SCAN's, corrected by a fit to HSE06's own levels at 61 k-points. Near the edges the fit misses a point that is left out of it by about 3 meV, on average.", "The bands have a gap of 2.19 eV, against a gap of 1.50 eV in r²SCAN with spin–orbit coupling.", "Within 0.3 eV of their bottom, the conduction bands have minima at L (3 valleys). Valleys with a barrier of under 15 meV between them count as one."]}, "run_times": {"this_property": ["r²SCAN+SOC single point with band energies, 4 runs (5 atoms, 5×5×5 k-mesh): from 6 s (bands at 55 k-points) to 11 s (bands at 255 k-points) on 16 vCPUs (AMD EPYC), summing to 34 s.", "r²SCAN+SOC single point with band energies, 2 runs (5 atoms, 5×5×5 k-mesh): 10 s (bands at 4 k-points) and 12 s (bands at 13 k-points) on 4 vCPUs (AMD EPYC).", "Gaussian-process model of a hybrid's correction to the bands, 3 runs: 2 s each on 4 vCPUs (AMD EPYC), summing to 6 s.", "HSE06+SOC single point with band energies, 2 runs (5 atoms, 4×4×4 k-mesh, light settings): 36 s (bands at 20 k-points) and 47 s (bands at 28 k-points) on 16 vCPUs (AMD EPYC).", "BoltzTraP2, band interpolation and Boltzmann transport (5 atoms, 5 bands, 476 irreducible k-points): 7 s on 4 vCPUs (AMD EPYC).", "BoltzTraP2, band interpolation and search for valleys (5 atoms, 5 bands, 476 irreducible k-points): 4 s on 4 vCPUs (AMD EPYC).", "Together these used 34 vCPU-minutes."]}}